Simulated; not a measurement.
{"what": "The passage of one Cr atom through monolayer h-BN with a divacancy.", "series": ["Metals through monolayer h-BN with a divacancy (the metal changes)", "Cr through openings in monolayer h-BN (the opening changes)", "Cr through sheets with a divacancy (the sheet changes)"], "method": "Plane-wave PAW DFT in our DFT code, with a smooth cutoff about 510 eV, Gaussian smearing of 0.01 eV, a dipole correction and a search for lower electronic states at each minimum and top. Structures, and every value that names no other method, are from r²SCAN+rVV10 on Γ alone, at its own lattice constant. The values of HSE06+rVV10, rev-vdW-DF2, RPBE are single points at those structures, and not their own minima or saddles. HSE06's rVV10 has our DFT code's own fitted damping. RPBE has no dispersion. The periodic cell is neutral, with one guest, and the sheet free-standing, with no substrate, metal film or field. Energies are static, with no zero-point or thermal terms, and with collinear spin and no spin–orbit coupling.", "search": "The learned potential PET-MAD-S 1.6 proposed the structures: it dropped the atom on up to ten spots of each face (or of one, where they're alike) and put it at 16 random places in the sheet, all within 2.5 Å of the defect's middle, and relaxed 1 way through, of which 1 had its minima relaxed in DFT. The minima and tops given here were then relaxed in r²SCAN+rVV10, with every atom free and the cell fixed, the tops by a climbing elastic band. The atom was also dropped into the widest channel in r²SCAN+rVV10 itself. The path is the lowest over all those hops, which may be joined through copies by symmetry. Hops that looked far lower than the highest weren't climbed. No path was tried on which the atom stays behind in place of one of the sheet's, so a lower route may exist.", "lab_check": "The barriers are unchecked, as we found no measured one for a metal's passage through a known opening. Against related measurements, mostly on supported sheets or bulk crystals, r²SCAN+rVV10 missed two of our marks. Taking a top under the free atom's energy plus 0.3 eV as passable, it gave 4 of 5 reported outcomes (3 of them inferred with DFT's help), but not the only one that was blocked, Au at bilayer silica. For K on graphene it gave a binding 46% (0.46 eV) stronger, and a height just over 7% lower, than those on graphite, against marks of 25% and 7%. It met our marks on 6 bond lengths in graphene's holes (1.2% off on average; 4 are EXAFS fits of N-doped carbon powders) and on adatoms' sites and magnetism (5 of 6 right, but not Co's site).", "known_errors": "The search can miss a lower path or minimum. A second one, with other random starts and twice the effort, moved 5 of 58 random cases' barriers by over 0.1 eV: one down by 0.4 eV (53%), and four up by 8 to 14%. Another learned potential led DFT to a barrier over 0.1 eV lower in 2 of 27 (by 4 to 5%), and to such a deeper minimum in 1 of 28 (by 7% of its binding). Cells about twice as large moved 10 barriers by 0.05 eV on average (1.5% of their mean, but 45% of the smallest), and their binding energies by up to 7%, though the cases that depend most on the k-mesh weren't among them. In 4 cases VASP, on the same structures, differed by up to 0.02 eV in the barrier (at most 8%) and up to 0.13 eV in the binding energy (29% of that one).", "definitions": "A minimum counts if the guest has pulled none of the sheet's atoms from its place and lies within 3.3 Å of the defect's axis, or else only where no other was found. A landing is the lowest such one that an atom dropped from that side relaxed into, which can lie within the sheet, or at which the proposed paths stopped at over 0.5 Å from the middle on that side, if the way from there has the same top. A barrier is the path's top over that landing, so it leaves out the energy to get away again afterwards. The binding energy is the free atom's and the empty sheet's, less that of the deepest minimum that counts, which needn't lie on the path. A height is over the sheet's middle plane, as that lies about the atom. The solid metal is antiferromagnetic bcc Cr.", "empty_sheet": {"cell": "B35N35", "unstrained_lattice_constant_A": 2.499, "faces_are_alike": true, "widest_straight_channel_radius_to_the_nuclei_A": 1.9, "buckling_A": 0.02, "cell_moment_muB": {"r²SCAN+rVV10": 0.0, "HSE06+rVV10": 0.0, "rev-vdW-DF2": 0.0, "RPBE": 0.0}, "highest_filled_and_lowest_empty_level_from_the_upper_vacuum_eV": {"r²SCAN+rVV10": [-6.04, -4.43], "HSE06+rVV10": [-6.59, -4.02]}, "about": "This is the lowest form that was found from starts near the plain cut. One whose atoms have hopped to other sites could be lower.", "largest_move_as_the_opening_relaxed_A": 0.24}, "free_atom_moment_muB": {"r²SCAN+rVV10": 6.0, "HSE06+rVV10": 6.0, "rev-vdW-DF2": 6.0, "RPBE": 6.0}, "outcome": "In r²SCAN+rVV10 the opening holds the atom 6.4 eV more tightly than the perfect sheet does, so getting away costs more than passing.", "energies": {"barrier_from_above_eV": {"r²SCAN+rVV10": 0.17, "HSE06+rVV10": 0.19, "rev-vdW-DF2": 0.16, "RPBE": 0.19}, "binding_energy_eV": {"r²SCAN+rVV10": 6.69, "HSE06+rVV10": 6.65, "rev-vdW-DF2": 6.68, "RPBE": 5.95}, "top_over_the_free_atom_eV": {"r²SCAN+rVV10": -6.52, "HSE06+rVV10": -6.46, "rev-vdW-DF2": -6.52, "RPBE": -5.75}, "deepest_minimum_over_the_solid_metal_eV": {"r²SCAN+rVV10": -2.94}, "top_over_the_solid_metal_eV": {"r²SCAN+rVV10": -2.77}, "deepest_minimum_over_an_adatom_on_the_perfect_sheet_eV": {"r²SCAN+rVV10": -6.43, "HSE06+rVV10": -6.46, "rev-vdW-DF2": -6.44, "RPBE": -6.08}, "top_over_an_adatom_on_the_perfect_sheet_eV": {"r²SCAN+rVV10": -6.26, "HSE06+rVV10": -6.27, "rev-vdW-DF2": -6.27, "RPBE": -5.89}}, "agreement": {"barrier_from_above": "The 4 functionals span 0.03 eV (18% of r²SCAN+rVV10's value), and agree on the sign.", "binding_energy": "The 4 functionals span 0.74 eV (11% of r²SCAN+rVV10's value), and agree on the sign.", "top_over_the_free_atom": "The 4 functionals span 0.77 eV (12% of r²SCAN+rVV10's value), and agree on the sign."}, "landing_from_above": {"height_A": 0.77, "nearest_neighbours_A": {"N": [1.88, 1.89], "B": [2.28, 2.3]}, "guest_hirshfeld_moment_muB": 3.52, "guest_bader_charge_e": 1.15, "largest_move_of_a_sheet_atom_A": 0.47, "cell_moment_muB": {"r²SCAN+rVV10": 4.0, "HSE06+rVV10": 4.0, "rev-vdW-DF2": 4.0, "RPBE": 4.0}, "highest_filled_and_lowest_empty_level_from_the_upper_vacuum_eV": {"r²SCAN+rVV10": [-4.09, -2.96], "HSE06+rVV10": [-5.0, -2.48]}}, "top_of_the_path": {"height_A": -0.0, "nearest_neighbours_A": {"N": [1.84, 1.9], "B": [2.07, 2.29, 2.38]}, "guest_hirshfeld_moment_muB": 3.37, "guest_bader_charge_e": 1.18, "largest_move_of_a_sheet_atom_A": 0.7, "cell_moment_muB": {"r²SCAN+rVV10": 4.0, "HSE06+rVV10": 4.0, "rev-vdW-DF2": 4.0, "RPBE": 4.0}, "highest_filled_and_lowest_empty_level_from_the_upper_vacuum_eV": {"r²SCAN+rVV10": [-4.65, -2.62], "HSE06+rVV10": [-5.61, -2.31]}, "energy_of_bending_the_sheet_alone_eV": 0.96}, "path": {"about": "From above to below, in r²SCAN+rVV10. Energies count from the landing from above, and the images' include the smearing's entropy.", "steps": [{"minimum_eV": 0.0, "height_A": 0.77, "nearest_neighbours_A": {"N": [1.88, 1.89], "B": [2.28, 2.3]}}, {"hop": "climbed", "top_eV": 0.17, "images_height_A": [0.77, 0.62, -0.0, -0.71, -0.77], "images_eV": [0.0, 0.07, 0.17, 0.02, 0.0], "images_cell_moment_muB": [4.0, 4.0, 4.0, 4.0, 4.0]}, {"minimum_eV": 0.0, "height_A": -0.77, "nearest_neighbours_A": {"N": [1.88, 1.89], "B": [2.28, 2.3]}}], "crosses_this_far_from_the_axis_A": 0.4}, "structures": {"about": "Cartesian positions in Å, from r²SCAN+rVV10, of the guest and of 24 of the sheet's atoms about its way.", "cell": [[14.996, 0.0, 0.0], [-7.498, 12.987, 0.0], [0.0, 0.0, 14.0]], "empty": ["B -1.95 2.53 0.00", "N -0.71 1.88 0.00", "N -1.90 3.98 0.00", "B 1.90 -3.95 0.00", "B 0.79 -1.63 0.00", "N 1.93 -2.51 0.00", "B 1.81 0.13 0.00", "N 3.14 -0.41 0.00", "B 0.60 2.41 0.00", "N 1.81 1.63 0.00", "B -0.63 4.66 0.00", "N 0.61 3.90 0.00", "B 3.19 -1.84 0.00", "B 4.37 0.33 0.00", "B 3.07 2.43 0.00", "N 4.35 1.77 0.00", "N -4.39 -0.34 0.00", "N -3.07 -2.48 0.00", "B -3.17 0.42 0.00", "N -1.98 -0.32 -0.01", "N -3.20 1.85 0.00", "B -0.57 -3.87 0.00", "B -1.79 -1.72 0.00", "N -0.51 -2.38 0.00"], "landing_from_above": ["Cr -0.25 0.13 0.96", "B -1.87 2.52 0.21", "N -0.61 1.87 0.34", "N -1.88 3.97 0.05", "B 1.88 -3.97 -0.03", "B 0.68 -1.78 0.14", "N 1.89 -2.52 0.01", "B 1.90 0.31 0.17", "N 3.13 -0.37 0.02", "B 0.61 2.54 0.15", "N 1.86 1.76 0.11", "B -0.63 4.69 -0.01", "N 0.63 3.98 0.01", "B 3.15 -1.81 -0.02", "B 4.38 0.36 -0.04", "B 3.12 2.51 0.02", "N 4.37 1.80 -0.02", "N -4.40 -0.36 0.06", "N -3.14 -2.54 0.03", "B -3.15 0.35 0.25", "N -1.98 -0.41 0.45", "N -3.13 1.81 0.21", "B -0.61 -3.95 0.05", "B -1.91 -1.79 0.21", "N -0.60 -2.48 0.15"], "top_of_the_path": ["Cr -0.13 0.33 -0.15", "B -1.92 2.60 -0.40", "N -0.68 2.00 -0.69", "N -1.90 4.03 -0.21", "B 1.88 -3.98 0.14", "B 0.68 -1.80 0.08", "N 1.90 -2.53 0.14", "B 1.93 0.24 -0.03", "N 3.17 -0.40 0.07", "B 0.56 2.59 -0.37", "N 1.80 1.71 -0.17", "B -0.64 4.72 -0.15", "N 0.62 4.00 -0.18", "B 3.16 -1.84 0.13", "B 4.40 0.35 0.05", "B 3.08 2.48 -0.07", "N 4.35 1.78 0.00", "N -4.37 -0.36 -0.06", "N -3.12 -2.54 0.04", "B -3.10 0.36 -0.15", "N -1.89 -0.39 -0.08", "N -3.13 1.82 -0.25", "B -0.61 -3.96 0.10", "B -1.88 -1.79 0.01", "N -0.59 -2.50 0.08"]}, "run_times": ["relaxation with r²SCAN+rVV10 in our DFT code (2 atoms): 4 s on 8 vCPUs (AMD EPYC).", "starting structures, relaxed by the learned potential PET-MAD-S 1.6 (70 atoms): 67 s on 4 vCPUs (AMD EPYC).", "r²SCAN+rVV10 relaxations in our DFT code, with searches for lower electronic states, 22 runs (70 to 71 atoms): 45 to 264 s each on 16 vCPUs (AMD EPYC).", "a search for resting places and paths, by the learned potential PET-MAD-S 1.6 (71 atoms): 178 s on 8 vCPUs (AMD EPYC).", "r²SCAN+rVV10 climbing elastic band in our DFT code, with a search for lower electronic states at its top, 2 runs (71 atoms): 392 to 601 s each on 16 vCPUs (AMD EPYC).", "single points in our DFT code, with searches for lower electronic states, by r²SCAN+rVV10, rev-vdW-DF2, RPBE, 4 runs (1 to 71 atoms): 37 to 136 s each on 16 vCPUs (AMD EPYC).", "HSE06+rVV10 single point in our DFT code, started from r²SCAN+rVV10's, with searches for lower electronic states, 3 runs (70 to 71 atoms): 18 to 25 s each on one H200.", "single points in our DFT code, with searches for lower electronic states, by r²SCAN+rVV10 (70 atoms): 61 s on 16 vCPUs (AMD EPYC).", "HSE06+rVV10 single point in our DFT code, started from r²SCAN+rVV10's, with searches for lower electronic states (1 atoms): 13 s on one H100.", "r²SCAN+rVV10 relaxation of the solid metal in our DFT code (2 atoms): 12 s on 8 vCPUs (AMD EPYC)."]}